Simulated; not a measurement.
{"step": "AlH2(EtCp)* → AlH2* + (EtCp)*", "abbreviations": {"EtCp": "ethylcyclopentadienyl, C7H9"}, "face": "CoAl(110)", "about": "Part of a network of reactions for the thermal atomic layer deposition of CoAl on itself. The slab was cut from the crystal at rev-vdW-DF2's lattice (a = 2.839 Å), and is 6.2 Å thick, with its lowest 50% of atoms held and Al and Co outermost. It's the face that NiAl and RhAl have lowest in rev-vdW-DF2, and its surface energy is 5% above that of CoAl's own lowest, (210), at the middle of the film's range of chemical potentials. In rev-vdW-DF2's tests of this slab with Cl, CO and an adatom, a finer k-mesh than the energies' moved an energy of adsorption by up to 0.02 eV (0.8%), a wider cell (where the site was the same) by 0.006 eV (0.3%), and more held layers by 0.04 eV (1.9%), where the percentages are of those energies' mean size. The clean slab has no moment in rev-vdW-DF2, but r²SCAN+rVV10 has a magnetic state that is 41 meV an atom lower, which isn't used.", "method": "Plane-wave PAW DFT in our DFT code. rev-vdW-DF2 made the structures and vibrations, from starts that learned potentials proposed, and r²SCAN+rVV10, optB88-vdW and RPBE are single points on those structures. optB88-vdW is close kin to rev-vdW-DF2, so their agreement shows little, and RPBE has no dispersion, so it binds large fragments too weakly. A star marks what is adsorbed. Each fragment is alone in its cell on a clean face, where a film that grows is crowded and rough. Energies are electronic, with no zero-point energy unless they say so. The slab is Al32Co32, with its lowest 32 atoms held, in a cell of 0.91 nm² by 25 Å, with a dipole correction. Its k-mesh is 2×2 shifted for structures and 3×3 shifted for energies, which are extrapolated from a Gaussian smearing of 0.2 eV. Each energy had a search for lower electronic states. rev-vdW-DF2's also tested for a magnet, and the other methods have spin only where it found one. Wavenumbers are with the slab held still, so by the reduced mass the stretch of a bond to one of its atoms is too low, by up to about half where that atom is much the lighter. Reactants and products are each at their lowest found, and apart, from runs that aren't among those timed here. Free molecules and solids were relaxed in rev-vdW-DF2 too, in cells and meshes of their own, and each method has one cutoff for them and the slab. Atoms count as bonded within 1.22 times the sum of their covalent radii plus 0.1 Å, and hollows of different stacking aren't told apart.", "search": "The learned potential PET-MAD began 32 scans, and refined the lowest, which it also tried at 24 other places. Another learned potential climbed from 32 copies of the lowest tops. DFT tried 3 of the lowest paths, and a lower one may exist. Moves between sites and conformers are taken to be faster than the step. One calculator jumped between all these structures, which is the likely cause of any warning on its trajectory's energy.", "known_errors": ["Against 15 barriers of small molecules on Ru, Rh, Ir and NiAl, derived from measurements (three are those of functionals that match molecular beams, one of them RPBE), the mean absolute error was 0.41 eV (46% of the mean size) in rev-vdW-DF2, 0.50 (55%) in r²SCAN+rVV10, 0.35 (39%) in optB88-vdW and 0.16 (18%) in RPBE. On average rev-vdW-DF2 put the 7 from the gas 0.56 eV (77%) too low, the 5 splittings on the surface 0.29 eV (31%) too low and the 3 recombinations 0.28 eV (22%) too high. In rev-vdW-DF2, 29 differences between them of over 0.2 eV (0.87 on average) were 58% off, and 86% had the right sign. So rev-vdW-DF2 missed our pass mark (0.2 eV and 25%, with differences under 50% off and 85% right in sign). RPBE met it. Trends between faces are barely tested. No measured case had a halogen, a precursor or a large ligand, or was on Mo or a silicide.", "In all 26 whole reactions that were checked against tabulated enthalpies (of metal halides, carbonyls and RuO₄), all four methods put the way from the gaseous precursor to the film too far uphill, by a mean 1.6 to 1.9 eV a molecule (47% to 57% of the mean size). Their spread doesn't show this error, and how it's shared among the steps is unknown.", "A random 162 steps were searched again on PET-MAD alone, about three times as hard and from another seed. In rev-vdW-DF2 its top was over 0.1 eV lower (about 14% of a typical barrier) in 24, and that much higher in 11. Only 10 of the lower ones were converged saddles that lead to the products, and those were at most 0.5 eV lower.", "As a test of the program alone, VASP made r²SCAN+rVV10 single points on the same structures for 1099 steps of smaller fragments without spin. Its barriers differed from our DFT code's by a mean 0.004 eV (0.6% of their mean size), and by at most 0.03."], "outcome": "The top is a saddle that was converged on DFT's forces, with a negative curvature along its mode. DFT relaxations from its two sides gave the structures before and after it. Those could stop at 0.05 eV/Å, so either may be a shelf and no true minimum.", "top_above_the_reactants_eV": {"rev-vdW-DF2": 0.61, "r²SCAN+rVV10": 0.72, "optB88-vdW": 0.58, "RPBE": 0.35, "range": "0.37 eV, 65% of their mean size (0.14 eV without RPBE)"}, "top_above_the_free_molecule_eV": {"rev-vdW-DF2": -3.33, "r²SCAN+rVV10": -3.89, "optB88-vdW": -3.06, "RPBE": -1.58, "range": "2.31 eV, 78% of their mean size (0.83 eV without RPBE)", "signs": "agree"}, "reaction_energy_eV": {"rev-vdW-DF2": 0.14, "r²SCAN+rVV10": 0.31, "optB88-vdW": 0.07, "RPBE": -0.21, "range": "0.52 eV, 285% of their mean size (0.24 eV without RPBE)", "signs": "differ, but only by RPBE's"}, "rates": {"about": "By transition-state theory, at kT/h over the highest in free energy of the top and the two sides, with no tunnelling, diffusion or count of equivalent paths. Where two fragments meet, a constant is per site, and is to be multiplied by both coverages. The adsorbate's atoms vibrate harmonically on a rigid slab, with imaginary modes and those under 50 cm⁻¹ raised to that, which understates the entropy of what is loosely bound.", "°C": [200, 300, 400], "forward": {"rev-vdW-DF2_zero_point_change_to_the_top_eV": -0.01, "rev-vdW-DF2_prefactor_over_the_top_at_300_°C_per_s": "1.3e+13", "log10_rate_constant_per_s": {"rev-vdW-DF2": [6.7, 7.8, 8.7], "r²SCAN+rVV10": [5.5, 6.9, 7.8], "optB88-vdW": [7.0, 8.1, 8.9], "RPBE": [9.4, 10.1, 10.6], "range": [3.9, 3.2, 2.8], "range_without_RPBE": [1.5, 1.2, 1.1]}}, "backward": {"rev-vdW-DF2_zero_point_change_to_the_top_eV": -0.01, "rev-vdW-DF2_prefactor_over_the_top_at_300_°C_per_s": "3.9e+11", "log10_rate_constant_per_s": {"rev-vdW-DF2": [6.8, 7.6, 8.2], "r²SCAN+rVV10": [7.3, 8.1, 8.6], "optB88-vdW": [6.3, 7.2, 7.8], "RPBE": [5.7, 6.7, 7.4], "range": [1.6, 1.4, 1.2], "range_without_RPBE": [1.0, 0.9, 0.8]}}, "from_the_gas": {"about": "Of an ideal gas that is trapped at every collision, and then either leaves or takes this step, on 15 sites a nm².", "collisions_per_site_and_s_at_10_Pa": [7300.0, 6600.0, 6100.0], "log10_chance_per_collision": {"rev-vdW-DF2": [0.0, 0.0, 0.0], "r²SCAN+rVV10": [0.0, 0.0, 0.0], "optB88-vdW": [0.0, 0.0, 0.0], "RPBE": [0.0, 0.0, 0.0], "range": [0.0, 0.0, 0.0], "range_without_RPBE": [0.0, 0.0, 0.0]}}}, "in_rev-vdW-DF2": {"apart": {"AlH2(EtCp)*": "Al to 2 Al and 2 Co; C to 1 Co (×2); C to 1 Al and 1 Co (×2); C to 1 Al; H to 1 Co", "AlH2*": "Al to 2 Al and 2 Co; H to 1 Co", "(EtCp)*": "C to 1 Co (×2); C to 1 Al and 1 Co"}, "along_the_path": {"before": {"eV_against_the_top_on_the_structures_mesh": -0.61, "parting_Al1–C16_Å": 2.22, "bonded": "Al to 2 Al and 2 Co; C to 1 Co (×2); C to 1 Al and 1 Co (×2); C to 1 Al; H to 1 Co"}, "top": {"eV_against_the_top_on_the_structures_mesh": 0.0, "parting_Al1–C16_Å": 3.06, "bonded": "Al to 2 Al and 2 Co; C to 1 Co (×2); C to 1 Al and 1 Co (×2); C to 1 Al; H to 1 Co"}, "after": {"eV_against_the_top_on_the_structures_mesh": -0.01, "parting_Al1–C16_Å": 3.13, "bonded": "Al to 2 Al and 2 Co; C to 1 Co (×3); C to 1 Al and 1 Co (×2); H to 1 Co"}}, "at_the_top": {"bonds_to_the_slab_Å": {"Al1–Co(s)": [2.3, 2.39], "Al1–Al(s)": [2.69, 2.8], "C9–Co(s)": [2.0], "C10–Co(s)": [2.27], "C10–Al(s)": [2.3], "C12–Co(s)": [2.1], "C12–Al(s)": [2.5], "C14–Co(s)": [2.05], "C16–Al(s)": [2.27], "H19–Co(s)": [1.54]}, "own_bonds_Å": {"C2–C6": 1.52, "C6–C9": 1.51, "C9–C10": 1.45, "C10–C12": 1.5, "C12–C14": 1.44, "C9–C16": 1.46, "C14–C16": 1.49, "Al1–H18": 1.6, "Al1–H19": 1.99}, "bader_charge_e": -0.44, "bader_charges_e": {"Al1": 1.7, "C2": 0.01, "C6": 0.07, "C9": -0.1, "C10": -0.35, "C12": -0.22, "C14": -0.16, "C16": -0.39}, "work_function_eV": {"clean": 5.0, "with_it": 4.04}, "d_band_centre_of_the_bonded_atoms_when_clean_eV": -0.72, "moment_of_the_cell_μB": 2.15, "largest_move_of_a_slab_atom_Å": 0.37, "wavenumbers_cm-1": "17 80 111 136 151 170 177 187 237 261 299 326 342 346 420 450 487 524 557 637 644 714 759 782 793 818 883 896 930 939 970 1018 1046 1052 1128 1186 1234 1241 1262 1290 1330 1355 1368 1412 1430 1437 1745 1830 2873 2884 2934 2967 2975 3003 3040 3050 3056", "structure_Å": "Al1 0.00 0.00 1.71; C2 6.12 0.05 3.20; H3 6.38 0.67 4.07; H4 6.72 -0.87 3.27; H5 6.43 0.59 2.29; C6 4.63 -0.23 3.17; H7 4.31 -0.61 4.16; H8 4.07 0.71 3.02; C9 4.13 -1.25 2.16; C10 4.71 -2.55 1.92; H11 5.71 -2.81 2.28; C12 3.62 -3.58 1.85; H13 3.76 -4.55 2.33; C14 2.36 -2.86 1.89; H15 1.49 -3.25 2.42; C16 2.71 -1.42 1.94; H17 2.07 -0.71 2.49; H18 0.03 0.04 3.31; H19 1.45 1.31 1.37; Al(s) -1.51 1.22 -0.14; Al(s) 1.78 -1.15 -0.12; Co(s) 0.99 1.21 -0.10; Co(s) -0.64 -1.13 -0.18; Co(s) 4.27 -1.18 0.16; Al(s) 5.17 -3.51 -0.12; Co(s) 2.67 -3.50 -0.03"}}, "notes": ["No barrier was sought between the gas and its adsorbed state."], "doubts": ["Some of these results are doubtful; see the notes after them."], "notes_on_the_results": {"doubts": ["AlH2(EtCp)* has a ring that lies on the slab, and holds its Al by only one carbon, so it's well on the way to splitting.", "On a rigid slab the saddle has no imaginary mode, so its lowest one is left out of the rates.", "The top has a moment, but r²SCAN+rVV10 would make the whole slab a magnet. So that method ran without spin, and its energy includes rev-vdW-DF2's change with spin, of -0.04 eV.", "The top has a moment in RPBE that differs from rev-vdW-DF2's by over 2 μB, so that energy may include the slab's own magnetism."]}, "run_times": ["a search for a fragment's poses with the learned potential PET-MAD (83 atoms): 1,829 s on 16 vCPUs (Intel Xeon).", "a search for a step's saddles with the learned potential PET-MAD (83 atoms): 1,361 s on 16 vCPUs (AMD EPYC).", "rev-vdW-DF2 search for a saddle and its ends in our DFT code, with the learned potential PET-MAD choosing the steps, 2 runs (83 atoms): 292 to 399 s each on 16 vCPUs (AMD EPYC).", "rev-vdW-DF2 relaxation of a slab in our DFT code (64 atoms): 17 s on 16 vCPUs (AMD EPYC).", "rev-vdW-DF2 single point on a slab in our DFT code, with a search for lower electronic states, 4 runs (64 to 83 atoms): 11 to 466 s each on 16 vCPUs (AMD EPYC).", "r²SCAN+rVV10 single point on a slab in our DFT code, with a search for lower electronic states, 2 runs (64 to 83 atoms): 66 to 454 s each on 16 vCPUs (AMD EPYC, Intel Xeon).", "optB88-vdW single point on a slab in our DFT code, with a search for lower electronic states, 2 runs (64 to 83 atoms): 23 to 1,235 s each on 16 vCPUs (AMD EPYC, Intel Xeon).", "RPBE single point on a slab in our DFT code, with a search for lower electronic states, 2 runs (64 to 83 atoms): 18 to 641 s each on 16 vCPUs (AMD EPYC).", "searches for saddles and their ends with a learned potential, and not DFT (83 atoms): 21 s on one shared H100.", "rev-vdW-DF2 force constants of an adsorbate by finite differences in our DFT code, 4 runs (83 atoms): 195 to 520 s each on 16 vCPUs (AMD EPYC, Intel Xeon)."]}